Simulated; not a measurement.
{"formula": "AuIrF6", "space_group": "P-1", "property": "magnetic ordering temperature, exchange couplings and magnons", "method": {"name": "r²SCAN+rVV10 fit to collinear orders' energies, with a classical Monte Carlo", "program": "The DFT code and UppASD 6.0.2", "known_error": "On insulators in our tests, it came within a quarter of the measured ordering temperature for 8 of 17, and was mostly too high."}, "notes": ["These values belong to the calculated collinear order, which may well not be the real one, and another order would have others.", "The Curie–Weiss temperature is much rougher than an ordering temperature, and can have the wrong sign where couplings compete.", "A coupling's neighbours are the number of such pairs that an atom of its first site has, on average.", "With the same couplings, quantum spins S would have mean-field and Curie–Weiss temperatures (S + 1)/S times as large as these classical ones.", "The values leave out spin–orbit coupling.", "The remaining notes are on the crystal's structure and ground state.", "Without a U, the gap in r²SCAN+rVV10 of a compound with moments on an open d shell can be several times too narrow.", "The magnetic orders were compared without spin–orbit coupling, which is strong on Ir, and can change which is lowest.", "r²SCAN+rVV10 can choose the wrong magnetic order, or give one to a crystal that really has none."], "values": {"curie_temperature_K": 105, "mean_field_temperature_K": 144, "curie_weiss_temperature_K": 139, "model_keeps_the_order": true, "magnon_bandwidth_meV": 146, "spin_wave_stiffness_meV_Å2": 189, "exchange_stiffness_pJ_per_m": 1.4, "mean_spins_with_what_they_induce_μB": {"Au": 1.0, "Ir": 1.0}, "chief_couplings": [{"pair": "Au–Ir", "distance_Å": 3.6, "neighbours": 2, "J_meV": 6.63}, {"pair": "Au–Ir", "distance_Å": 3.8, "neighbours": 2, "J_meV": 6.27}, {"pair": "Au–Ir", "distance_Å": 4.2, "neighbours": 2, "J_meV": 1.18}, {"pair": "Au–Au", "distance_Å": 4.88, "neighbours": 2, "J_meV": 5.18}, {"pair": "Au–Au", "distance_Å": 5.01, "neighbours": 2, "J_meV": 3.15}, {"pair": "Ir–Ir", "distance_Å": 5.01, "neighbours": 2, "J_meV": -0.57}]}, "structure": {"cell": {"a": 4.876, "b": 5.008, "c": 5.435, "alpha": 71.52, "beta": 74.35, "gamma": 60.97}, "sites": [["Au", "1a", 0, 0, 0], ["Ir", "1h", 0.5, 0.5, 0.5], ["F", "2i", 0.1154, 0.7444, 0.6984], ["F", "2i", 0.2485, 0.5508, 0.2458], ["F", "2i", 0.4751, 0.129, 0.7172]], "relaxed_in": "r²SCAN+rVV10", "starting_structure": "a calculated one from the Alexandria database"}, "ground_state": {"method": "r²SCAN+rVV10", "program": "dft", "energy_above_hull_meV_per_atom": 41, "magnetic_order": "ferromagnetic", "kind_of_order_is_decided_in_this_method": false}, "notes_on_the_results": {"notes": ["The couplings are from the energies of collinear orders, with the relaxed crystal held. 12 runs were made, in cells of up to 64 atoms, of which 2 are left out, for moments that changed their sizes or directions. The k-meshes have 24 to 48 points.", "They are fitted to E = −Σ J e·e over pairs of unit vectors, so a positive J favours parallel spins. There are 7 couplings, out to 5.0 Å, which take in those of longer bonds. Of the couplings, 1 is too small to tell from none, and taken as none. The fit has no separate term for 2 bonds within that reach, the shortest at 5.02 Å, so their couplings are either missing or taken in by others. The fit misses the energies by 0.07 meV per spin, where those energies span 26 meV per spin.", "All of one atom's couplings add up to: Au +44.8, Ir +27.0 meV.", "In the model this order is stable against every small turn, so no spiral, canting or other order lies lower.", "The magnons are from linear spin-wave theory without anisotropy. Their stiffness is the geometric mean of three principal values that run from 140 to 230 meV Å².", "The remaining notes are on the crystal's structure and ground state.", "The crystal's relaxation began in space group C2/m with 8 atoms in the primitive cell, and didn't keep that symmetry."]}, "run_times": {"this_property": ["r²SCAN+rVV10 single point, 12 runs (spin-polarised): from 22 s to 1.9 min (both of those: 32 atoms, 48 k-points) on 16 vCPUs (Intel Xeon), summing to 10 min.", "UppASD, classical Heisenberg Monte Carlo temperature scan with the model's ground state and spin waves (8 spins and 36 couplings per cell, supercells of some thousands of spins): 21 s on 16 vCPUs (AMD EPYC).", "Together these used 2.8 vCPU-hours."]}}